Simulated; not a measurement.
{"subject": "A step of wet etching: the Si–O bond of Si(OH)₃–OH, attacked in water by F⁻ with NH₄⁺, with 3 further water molecules", "context": "The molecule can be a dissolved product of etching. The etchant is met in ammonium fluoride. Clusters and etchants are crossed systematically, so this needn't be a workable etch, and one step's rate isn't a film's etch rate.", "cluster_smiles": "O[Si:1](O)(O)[OH:2]", "etchant_smiles": "[F-:3].[NH4+]", "numbered_atoms": "1 is the centre, 2 leaves it, and 3 or an atom like it attacks. Protons on N, O, S and halogens are free to move, so the names are of the starting forms.", "total_charge": 0, "method": {"search": "A learned potential (OrbMol-v2), with a correction for the solvent that we fitted to DFT, searched at random for the complexes, intermediates and saddles, with protons passing directly or by way of the other molecules. It kept only paths on which the named etchant breaks the named bond, though a water may bind the centre too, and which leave the cluster's other bonds whole. So an attack by another of the molecules, on another bond or on a capping group may be faster. Most of that search ran on a quicker network that we taught to copy the potential, which then refined the lowest. All structures are closed shells, so no path by way of radicals, or of the solid's own electrons and holes, was searched.", "structures_and_vibrations": "B3LYP-D4 in PySCF, in a C-PCM continuum of water with SMD's radii (but at least 2 Å for metals), then converged the lowest candidates, followed each saddle downhill to both its ends by relaxations in short steps, and gave the vibrations, by differences of its forces. Its basis is def2-SVP on H to F, and def2-TZVP on heavier atoms without the main groups' f functions, with diffuse functions on N, chalcogens and halogens. Every structure, vibration and energy here is from DFT or beyond. ", "energies": "Final energies are single points by PySCF, in the def2-TZVPD basis with density fitting, in SMD's continuum of water at 25 °C, with SMD18's radii for Br and I and at least 2 Å for each metal. Elements past Kr have def2's scalar-relativistic core potentials, and there is no other relativity, no spin–orbit coupling and no counterpoise correction. The second continuum is C-PCM, with 1.2 times the van der Waals radii (1.32 Å for H, and at least 2.4 Å for metals) and no surface tensions. The values in a vacuum are on the same structures. There most ions with two or more negative charges don't bind their last electrons, which only the basis holds in. CCSD(T) is a composite estimate of its basis limit in a vacuum, with ωB97M-V's solvation energy added: Hartree–Fock in quadruple zeta, MP2's correlation extrapolated from triple and quadruple zeta (both by PySCF), and Psi4's DLPNO-CCSD(T) less its local MP2 in triple zeta, with its normal cut-offs, but for a tight one on pairs and looser ones on triples. The bases are jun-cc-pV(n+d)Z for H, B to F and Al to Cl, cc-pwCVnZ for the d block, and aug-cc-pwCVnZ less its highest diffuse shell for the heavier p block, with core potentials from Cu on. The d block's outer cores and the heavier p block's d shells are correlated, and other cores are frozen. On 14 small reactions of ours, the local approximation was 0.014 eV (0.6% of their mean size) from canonical CCSD(T) on average, and at most 0.04 eV (3%), and bound every complex a little too weakly.", "charges_and_bond_orders": "Charges, Wiberg's bond orders (both in intrinsic atomic orbitals) and frontier levels are ωB97M-V's in SMD. Atoms are numbered by their lines in that point's own structure, and angles are in degrees.", "free_energies": "A free energy adds to each method's energy the zero-point and thermal terms of a rigid rotor and harmonic oscillator, with Grimme's free-rotor entropy for soft modes, at 1 mol/L. Each state is the lowest arrangement that was found for it, with no symmetry number or entropy of conformers, so values are for one bond. Changes of conformer and of hydrogen bonds, the moves of protons away from an intermediate's centre or within the reactants' and products' complexes, and a metal's uptake of water are all taken to be fast.", "barriers_and_rates": "The barrier is the largest rise in free energy along the path, from the separate reactants, their complex, or any intermediate that is reached before that rise's top. B3LYP-D4, with estimated thermal terms, judges which minima off the path are so reached. But where such a minimum seemed deep enough to raise the barrier, and its way in lay within about 30 kJ/mol of that top, ωB97M-V at 25 °C settles it for all methods. Every method's barrier is along the path that is lowest by ωB97M-V, which needn't be its own lowest. Rates are Eyring's, with no tunnelling or recrossing. The continuum is that of pure water at 25 °C at every temperature, which is a rough stand-in for a hot or concentrated bath, and its own entropy is counted in the energy. Bringing molecules together costs a gas's entropy here, so a barrier from the separate reactants probably grows too fast with temperature, by roughly 15 kJ/mol in 100 K, and these rates give no reliable activation energy."}, "known_errors": "These calculations missed their check against measurements, in every method. On 31 measured rates of molecules in water, ωB97M-V's barriers are 13 kJ/mol (17%) off on average, which is over a hundredfold in rate. It orders 49 of 53 clearly different pairs of molecules' rates rightly, but its differences are about as far off as the measured ones are large. Against 19 etch rates of Si, Ge and their compounds, each taken as one site's barrier, it's 27 kJ/mol (30%) off, and orders only 16 of 21 clear pairs rightly, so it doesn't predict selectivities. Its 22 activation energies are 30 kJ/mol (51%) too low on average. No molecule tested an oxidation, fluoride's attack on Si, or any bond of Si or Ge but Si–O, and nothing tested HfO₂, ZrO₂, a low-k film or any III–V compound but AlN. For Si–O bonds, ωB97M-V's barriers are 13 kJ/mol (19%) too high on average for four methylsiloxanes with H₃O⁺ and OH⁻, but 30 (30%) too low against six etch rates of silica. In our own tests, three new searches in place of the one, with an earlier and less thorough way of following them up, moved 102 barriers by 4 kJ/mol (6%) on average, 13 of them by over 10, and by at most 26. Converging and vibrating the structures again in a triple-zeta basis on every atom moved 21 smaller cases' barriers by 1.2 kJ/mol (1.4%) on average, and by at most 4. The forces leave out the grid's response. Adding it, on a finer grid, moved 34 structures' free energies by 0.3 kJ/mol on average (0.4% of a typical barrier), and by at most 3.", "separate_reactants": {"about": "The zero of every level is the cluster alone at 1 mol/L, and the etchant together with its waters at 1 mol/L, each in the continuum. That leaves out the coming together of F⁻ and NH₄⁺ from a dilute bath, whose free energy is −6 kJ/mol by ωB97M-V at 1 mol/L, from three waters round each. The etchant's waters are arranged as in a further search, for forms with fewer hydrogen bonds, whose softer vibrations lower the free energy. ", "cluster": {"centre": "Si2", "centre's_charge": 1.97, "centre's_neighbours": [{"atoms": "Si2–O5", "group": "OH, which leaves", "length_ang": 1.635, "bond_order": 0.75, "charge": -0.92, "hydrogen_bonds_accepted": 0}, {"atoms": "Si2–O1", "group": "OH", "length_ang": 1.635, "bond_order": 0.75, "charge": -0.92, "hydrogen_bonds_accepted": 0, "angle_from_the_leaving_atom": 114}, {"atoms": "Si2–O3", "group": "OH", "length_ang": 1.635, "bond_order": 0.75, "charge": -0.92, "hydrogen_bonds_accepted": 0, "angle_from_the_leaving_atom": 101}, {"atoms": "Si2–O4", "group": "OH", "length_ang": 1.635, "bond_order": 0.75, "charge": -0.92, "hydrogen_bonds_accepted": 0, "angle_from_the_leaving_atom": 114}], "highest_filled_eV": -11.397, "lowest_empty_eV": 0.559}, "etchant_with_its_waters": {"molecules": "F⁻ + NH₄⁺ + 3 H₂O", "highest_filled_eV": -11.274, "imaginary_modes_counted_as_real_per_cm": ["50i", "33i", "23i", "15i"]}}, "mechanism": "associative: the centre takes a new group, and the bond breaks afterwards", "lowest_path_found": [{"point": "the reactants' complex", "molecules": "SiH₄O₄ + F⁻ + NH₄⁺ + 3 H₂O", "free_energy_at_25_C_kJ_per_mol": {"ωB97M-V": 23.8, "PBE0-D3(BJ)": 16.2, "r²SCAN-D4": 15.2, "LC-ωPBE-D3(BJ)": 28.8, "CCSD(T)": 28.7, "ωB97M-V in C-PCM": 11.7}, "energy_without_thermal_terms_by_ωB97M-V_kJ_per_mol": -60.8, "centre": "Si2", "centre's_charge": 1.94, "centre's_neighbours": [{"atoms": "Si2–O5", "group": "OH, which leaves", "length_ang": 1.64, "bond_order": 0.74, "charge": -0.92, "hydrogen_bonds_accepted": 0}, {"atoms": "Si2–O1", "group": "OH", "length_ang": 1.639, "bond_order": 0.75, "charge": -0.95, "hydrogen_bonds_accepted": 0, "angle_from_the_leaving_atom": 108}, {"atoms": "Si2–O3", "group": "OH", "length_ang": 1.63, "bond_order": 0.77, "charge": -0.96, "hydrogen_bonds_accepted": 0, "angle_from_the_leaving_atom": 109}, {"atoms": "Si2–O4", "group": "OH", "length_ang": 1.637, "bond_order": 0.74, "charge": -0.94, "hydrogen_bonds_accepted": 1, "angle_from_the_leaving_atom": 107}]}, {"point": "saddle 1", "what": "Between the two ends of its descents, Si2–F6 forms.", "unstable_mode_per_cm": "167i", "that_mode_mostly_changes": ["Si2–F6"], "free_energy_at_25_C_kJ_per_mol": {"ωB97M-V": 54.8, "PBE0-D3(BJ)": 55.3, "r²SCAN-D4": 51.0, "LC-ωPBE-D3(BJ)": 61.8, "CCSD(T)": 63.4, "ωB97M-V in C-PCM": 46.6}, "energy_without_thermal_terms_by_ωB97M-V_kJ_per_mol": -27.9, "centre": "Si2", "centre's_charge": 1.92, "centre's_neighbours": [{"atoms": "Si2–O5", "group": "OH, which leaves", "length_ang": 1.66, "bond_order": 0.7, "charge": -0.9, "hydrogen_bonds_accepted": 1}, {"atoms": "Si2–O1", "group": "OH", "length_ang": 1.646, "bond_order": 0.73, "charge": -0.92, "hydrogen_bonds_accepted": 0, "angle_from_the_leaving_atom": 117}, {"atoms": "Si2–O3", "group": "OH", "length_ang": 1.67, "bond_order": 0.66, "charge": -0.9, "hydrogen_bonds_accepted": 1, "angle_from_the_leaving_atom": 101}, {"atoms": "Si2–O4", "group": "OH", "length_ang": 1.647, "bond_order": 0.74, "charge": -0.92, "hydrogen_bonds_accepted": 0, "angle_from_the_leaving_atom": 116}, {"atoms": "Si2–F6", "group": "F", "length_ang": 2.316, "bond_order": 0.18, "charge": -0.72, "hydrogen_bonds_accepted": 1, "angle_from_the_leaving_atom": 79}]}, {"point": "intermediate 1", "what": "an adduct", "molecules": "SiH₄O₄F⁻ + NH₄⁺ + 3 H₂O", "free_energy_at_25_C_kJ_per_mol": {"ωB97M-V": 36.8, "PBE0-D3(BJ)": 36.6, "r²SCAN-D4": 33.8, "LC-ωPBE-D3(BJ)": 45.0, "CCSD(T)": 39.9, "ωB97M-V in C-PCM": 24.5}, "energy_without_thermal_terms_by_ωB97M-V_kJ_per_mol": -52.4, "centre": "Si2", "centre's_charge": 1.91, "centre's_neighbours": [{"atoms": "Si2–O5", "group": "OH, which leaves", "length_ang": 1.742, "bond_order": 0.56, "charge": -0.91, "hydrogen_bonds_accepted": 1}, {"atoms": "Si2–O1", "group": "OH", "length_ang": 1.692, "bond_order": 0.66, "charge": -0.89, "hydrogen_bonds_accepted": 1, "angle_from_the_leaving_atom": 89}, {"atoms": "Si2–O3", "group": "OH", "length_ang": 1.682, "bond_order": 0.7, "charge": -0.93, "hydrogen_bonds_accepted": 0, "angle_from_the_leaving_atom": 91}, {"atoms": "Si2–O4", "group": "OH", "length_ang": 1.693, "bond_order": 0.66, "charge": -0.89, "hydrogen_bonds_accepted": 1, "angle_from_the_leaving_atom": 92}, {"atoms": "Si2–F6", "group": "F", "length_ang": 1.764, "bond_order": 0.46, "charge": -0.67, "hydrogen_bonds_accepted": 0, "angle_from_the_leaving_atom": 178}]}, {"point": "saddle 2", "what": "Between the two ends of its descents, Si2–O5 breaks and H18 moves from N7 to O5.", "unstable_mode_per_cm": "34i", "that_mode_mostly_changes": ["Si2–O5"], "free_energy_at_25_C_kJ_per_mol": {"ωB97M-V": 62.6, "PBE0-D3(BJ)": 66.3, "r²SCAN-D4": 60.6, "LC-ωPBE-D3(BJ)": 76.4, "CCSD(T)": 65.1, "ωB97M-V in C-PCM": 51.1}, "energy_without_thermal_terms_by_ωB97M-V_kJ_per_mol": -9.1, "centre": "Si2", "centre's_charge": 1.96, "centre's_neighbours": [{"atoms": "Si2–O5", "group": "OH₂, which leaves", "length_ang": 2.414, "bond_order": 0.17, "charge": -0.75, "hydrogen_bonds_accepted": 1}, {"atoms": "Si2–O1", "group": "OH", "length_ang": 1.648, "bond_order": 0.73, "charge": -0.92, "hydrogen_bonds_accepted": 0, "angle_from_the_leaving_atom": 79}, {"atoms": "Si2–O3", "group": "OH", "length_ang": 1.642, "bond_order": 0.74, "charge": -0.91, "hydrogen_bonds_accepted": 0, "angle_from_the_leaving_atom": 80}, {"atoms": "Si2–O4", "group": "OH", "length_ang": 1.623, "bond_order": 0.78, "charge": -0.93, "hydrogen_bonds_accepted": 0, "angle_from_the_leaving_atom": 85}, {"atoms": "Si2–F6", "group": "F", "length_ang": 1.641, "bond_order": 0.57, "charge": -0.62, "hydrogen_bonds_accepted": 0, "angle_from_the_leaving_atom": 176}], "other_imaginary_modes_counted_as_real_per_cm": ["21i"]}, {"point": "the products' complex", "molecules": "SiH₂O₃F⁻ + NH₄⁺ + 4 H₂O", "free_energy_at_25_C_kJ_per_mol": {"ωB97M-V": 38.6, "PBE0-D3(BJ)": 29.7, "r²SCAN-D4": 28.4, "LC-ωPBE-D3(BJ)": 45.3, "CCSD(T)": 39.6, "ωB97M-V in C-PCM": 27.8}, "energy_without_thermal_terms_by_ωB97M-V_kJ_per_mol": -43.3, "centre": "Si2", "centre's_charge": 1.94, "centre's_neighbours": [{"atoms": "Si2–O5", "group": "OH₂, which leaves", "length_ang": 3.728, "bond_order": 0, "charge": -0.79, "hydrogen_bonds_accepted": 1}, {"atoms": "Si2–O1", "group": "O", "length_ang": 1.574, "bond_order": 0.99, "charge": -1.09, "hydrogen_bonds_accepted": 2}, {"atoms": "Si2–O3", "group": "OH", "length_ang": 1.637, "bond_order": 0.75, "charge": -0.95, "hydrogen_bonds_accepted": 0}, {"atoms": "Si2–O4", "group": "OH", "length_ang": 1.662, "bond_order": 0.68, "charge": -0.91, "hydrogen_bonds_accepted": 1}, {"atoms": "Si2–F6", "group": "F", "length_ang": 1.63, "bond_order": 0.59, "charge": -0.61, "hydrogen_bonds_accepted": 0}]}], "barrier": {"at_25_C_kJ_per_mol": {"ωB97M-V": 62.6, "PBE0-D3(BJ)": 66.3, "r²SCAN-D4": 60.6, "LC-ωPBE-D3(BJ)": 76.4, "CCSD(T)": 65.1, "ωB97M-V in C-PCM": 51.1}, "range_over_the_methods_kJ_per_mol": 25.3, "that_range_as_percent_of_ωB97M-V's_barrier": 40, "by_ωB97M-V_it_runs": "from the separate reactants to saddle 2", "its_parts_by_ωB97M-V_kJ_per_mol": {"energy_in_a_vacuum": -135.4, "the_continuum": 126.3, "zero_point_energy": 11.0, "thermal_enthalpy": -5.0, "minus_T_times_entropy": 65.7}, "the_same_rise_by_the_structures'_B3LYP-D4_kJ_per_mol": 70.1}, "rates": [{"celsius": 25, "barrier_by_ωB97M-V_kJ_per_mol": 62.6, "log10_of_the_rate_per_second_with_1_mol_per_L_of_etchant_with_its_parts_together": {"ωB97M-V": 1.8, "PBE0-D3(BJ)": 1.2, "r²SCAN-D4": 2.2, "LC-ωPBE-D3(BJ)": -0.6, "CCSD(T)": 1.4, "ωB97M-V in C-PCM": 3.8}}, {"celsius": 80, "barrier_by_ωB97M-V_kJ_per_mol": 74.2, "log10_of_the_rate_per_second_with_1_mol_per_L_of_etchant_with_its_parts_together": {"ωB97M-V": 1.9, "PBE0-D3(BJ)": 1.3, "r²SCAN-D4": 2.2, "LC-ωPBE-D3(BJ)": -0.1, "CCSD(T)": 1.5, "ωB97M-V in C-PCM": 3.6}}], "another_path": {"mechanism": "associative: the centre takes a new group, and the bond breaks afterwards", "points": ["the reactants' complex", "saddle 1", "intermediate 1", {"point": "saddle 3", "what": "Between the two ends of its descents, H17 moves from N7 to O8 and H19 moves from O8 to O1.", "unstable_mode_per_cm": "1032i", "that_mode_mostly_changes": ["O1–H19", "O8–H19", "N7–H17", "O8–H17"], "free_energy_at_25_C_kJ_per_mol": {"ωB97M-V": 63.4, "PBE0-D3(BJ)": 56.2, "r²SCAN-D4": 47.4, "LC-ωPBE-D3(BJ)": 66.0, "CCSD(T)": 71.1, "ωB97M-V in C-PCM": 52.6}, "energy_without_thermal_terms_by_ωB97M-V_kJ_per_mol": -4.8, "centre": "Si2", "centre's_charge": 1.91, "centre's_neighbours": [{"atoms": "Si2–O5", "group": "OH, which leaves", "length_ang": 1.674, "bond_order": 0.7, "charge": -0.93, "hydrogen_bonds_accepted": 0}, {"atoms": "Si2–O1", "group": "OH", "length_ang": 1.782, "bond_order": 0.49, "charge": -0.81, "hydrogen_bonds_accepted": 1, "angle_from_the_leaving_atom": 88}, {"atoms": "Si2–O3", "group": "OH", "length_ang": 1.676, "bond_order": 0.7, "charge": -0.93, "hydrogen_bonds_accepted": 0, "angle_from_the_leaving_atom": 123}, {"atoms": "Si2–O4", "group": "OH", "length_ang": 1.691, "bond_order": 0.65, "charge": -0.88, "hydrogen_bonds_accepted": 2, "angle_from_the_leaving_atom": 118}, {"atoms": "Si2–F6", "group": "F", "length_ang": 1.742, "bond_order": 0.48, "charge": -0.66, "hydrogen_bonds_accepted": 0, "angle_from_the_leaving_atom": 91}], "other_changing_bonds": [{"atoms": "O1–H19", "length_ang": 1.21, "bond_order": 0.42}, {"atoms": "N7–H17", "length_ang": 1.372, "bond_order": 0.37}, {"atoms": "O8–H17", "length_ang": 1.148, "bond_order": 0.49}, {"atoms": "O8–H19", "length_ang": 1.206, "bond_order": 0.43}]}, {"point": "intermediate 2", "what": "an adduct", "molecules": "SiH₅O₄F + NH₃ + 3 H₂O", "free_energy_at_25_C_kJ_per_mol": {"ωB97M-V": 50.5, "PBE0-D3(BJ)": 50.5, "r²SCAN-D4": 44.6, "LC-ωPBE-D3(BJ)": 58.9, "CCSD(T)": 52.6, "ωB97M-V in C-PCM": 40.8}, "energy_without_thermal_terms_by_ωB97M-V_kJ_per_mol": -24.4, "note": "It's the same molecule as intermediate 3, but for its conformer and any protons away from the centre, with a like group named as the one that leaves. So no saddle need be crossed between them.", "centre": "Si2", "centre's_charge": 1.92, "centre's_neighbours": [{"atoms": "Si2–O5", "group": "OH, which leaves", "length_ang": 1.657, "bond_order": 0.73, "charge": -0.94, "hydrogen_bonds_accepted": 0}, {"atoms": "Si2–O1", "group": "OH₂", "length_ang": 1.844, "bond_order": 0.44, "charge": -0.76, "hydrogen_bonds_accepted": 0, "angle_from_the_leaving_atom": 92}, {"atoms": "Si2–O3", "group": "OH", "length_ang": 1.673, "bond_order": 0.7, "charge": -0.93, "hydrogen_bonds_accepted": 0, "angle_from_the_leaving_atom": 122}, {"atoms": "Si2–O4", "group": "OH", "length_ang": 1.689, "bond_order": 0.66, "charge": -0.9, "hydrogen_bonds_accepted": 1, "angle_from_the_leaving_atom": 118}, {"atoms": "Si2–F6", "group": "F", "length_ang": 1.717, "bond_order": 0.5, "charge": -0.66, "hydrogen_bonds_accepted": 0, "angle_from_the_leaving_atom": 91}]}, {"point": "intermediate 3", "what": "an adduct", "molecules": "SiH₅O₄F + NH₃ + 3 H₂O", "free_energy_at_25_C_kJ_per_mol": {"ωB97M-V": 50.4, "PBE0-D3(BJ)": 48.9, "r²SCAN-D4": 42.7, "LC-ωPBE-D3(BJ)": 57.4, "CCSD(T)": 53.6, "ωB97M-V in C-PCM": 41.2}, "energy_without_thermal_terms_by_ωB97M-V_kJ_per_mol": -27.3, "note": "It's the same molecule as intermediate 2, but for its conformer and any protons away from the centre, with a like group named as the one that leaves. So no saddle need be crossed between them.", "centre": "Si2", "centre's_charge": 1.91, "centre's_neighbours": [{"atoms": "Si2–O5", "group": "OH₂, which leaves", "length_ang": 1.841, "bond_order": 0.44, "charge": -0.76, "hydrogen_bonds_accepted": 0}, {"atoms": "Si2–O1", "group": "OH", "length_ang": 1.674, "bond_order": 0.7, "charge": -0.93, "hydrogen_bonds_accepted": 0, "angle_from_the_leaving_atom": 85}, {"atoms": "Si2–O3", "group": "OH", "length_ang": 1.688, "bond_order": 0.66, "charge": -0.89, "hydrogen_bonds_accepted": 1, "angle_from_the_leaving_atom": 87}, {"atoms": "Si2–O4", "group": "OH", "length_ang": 1.659, "bond_order": 0.73, "charge": -0.94, "hydrogen_bonds_accepted": 0, "angle_from_the_leaving_atom": 94}, {"atoms": "Si2–F6", "group": "F", "length_ang": 1.72, "bond_order": 0.49, "charge": -0.66, "hydrogen_bonds_accepted": 0, "angle_from_the_leaving_atom": 175}], "imaginary_modes_counted_as_real_per_cm": ["131i"]}, {"point": "saddle 4", "what": "Between the two ends of its descents, Si2–O5 breaks.", "unstable_mode_per_cm": "154i", "that_mode_mostly_changes": ["Si2–O5"], "free_energy_at_25_C_kJ_per_mol": {"ωB97M-V": 61.0, "PBE0-D3(BJ)": 64.8, "r²SCAN-D4": 59.4, "LC-ωPBE-D3(BJ)": 74.6, "CCSD(T)": 62.7, "ωB97M-V in C-PCM": 49.9}, "energy_without_thermal_terms_by_ωB97M-V_kJ_per_mol": -16.3, "centre": "Si2", "centre's_charge": 1.95, "centre's_neighbours": [{"atoms": "Si2–O5", "group": "OH₂, which leaves", "length_ang": 2.273, "bond_order": 0.23, "charge": -0.78, "hydrogen_bonds_accepted": 0}, {"atoms": "Si2–O1", "group": "OH", "length_ang": 1.646, "bond_order": 0.74, "charge": -0.91, "hydrogen_bonds_accepted": 0, "angle_from_the_leaving_atom": 83}, {"atoms": "Si2–O3", "group": "OH", "length_ang": 1.63, "bond_order": 0.78, "charge": -0.93, "hydrogen_bonds_accepted": 0, "angle_from_the_leaving_atom": 87}, {"atoms": "Si2–O4", "group": "OH", "length_ang": 1.659, "bond_order": 0.7, "charge": -0.89, "hydrogen_bonds_accepted": 1, "angle_from_the_leaving_atom": 82}, {"atoms": "Si2–F6", "group": "F", "length_ang": 1.646, "bond_order": 0.55, "charge": -0.63, "hydrogen_bonds_accepted": 0, "angle_from_the_leaving_atom": 176}]}, "the products' complex"], "barrier_at_25_C_kJ_per_mol": {"ωB97M-V": 63.4, "PBE0-D3(BJ)": 64.8, "r²SCAN-D4": 59.4, "LC-ωPBE-D3(BJ)": 74.6, "CCSD(T)": 71.1, "ωB97M-V in C-PCM": 52.6}}, "net_reaction": {"about": "That bond's reaction with the neutral reagent, between separate molecules in the continuum with no explicit water, each at 1 mol/L but for water, which is pure. Against eight measured equilibria, ωB97M-V's net reactions are 28 kJ/mol (109%) too favourable for the four in which HF replaces a borate's OH, and 6 (47%) off on average for the rest. Against the NBS tables (Wagman et al., J. Phys. Chem. Ref. Data 11, Suppl. 2, 1982), ωB97M-V in SMD hydrates a lone HF 14 kJ/mol (43%) too weakly, and a water 4 kJ/mol (16%) too strongly, which by itself makes the side with HF too high.", "smiles": "F + O[Si](O)(O)O >> O + O[Si](O)(O)F", "free_energy_at_25_C_kJ_per_mol": {"ωB97M-V": -34.2, "PBE0-D3(BJ)": -32.8, "r²SCAN-D4": -36.2, "LC-ωPBE-D3(BJ)": -33.0, "CCSD(T)": -35.1, "ωB97M-V in C-PCM": -31.8}, "energy_without_thermal_terms_by_ωB97M-V_kJ_per_mol": -40.0}, "other_saddles_or_held_points": {"about": "These are the structures' own B3LYP-D4 energies, with no thermal terms, above the reactants' complex. None is on the paths above.", "list": [{"between": ["intermediate 3", "intermediate 1"], "is_a_saddle": true, "energy_kJ_per_mol": 75.8, "changing_bonds_ang": ["N–H 2.46"]}]}, "starts_in_the_search": 9723, "doubts": ["Some of these results are doubtful; see the notes after them."], "series": ["Si–OH, with OH or OSiH₃ on the centre, in which what changes is the number of OSiH₃ groups on the centre", "Si–OH, with OH or F on the centre, in which what changes is the number of F groups on the centre", "Si(OH)₃ bound to a precursor's leftover group, in which what changes is the group that leaves", "Si–OH, with OH or CH₃ on the centre, in which what changes is the number of CH₃ groups on the centre", "Si(OH)₃–OH with each etchant"], "structures_ang": {"the separate cluster": ["O -0.570 -1.533 0.011", "Si 0.000 -0.001 0.001", "O -1.111 1.107 -0.460", "O 1.263 -0.134 -1.029", "O 0.416 0.558 1.480", "H -1.345 -1.737 0.555", "H -1.536 1.007 -1.324", "H 1.793 0.654 -1.218", "H 1.091 0.079 1.984"], "the reactants' complex": ["O 0.296 0.705 -2.094", "Si 0.285 -0.924 -1.911", "O 1.716 -1.495 -1.376", "O -0.899 -1.387 -0.879", "O -0.050 -1.607 -3.363", "F 2.414 -0.382 0.829", "N 0.084 -1.104 1.866", "O -1.014 1.555 1.603", "O -2.723 0.456 -0.238", "O 1.292 1.837 0.181", "H 0.651 1.228 -1.332", "H 2.065 -1.097 -0.522", "H -1.637 -0.740 -0.696", "H 0.571 -1.464 -4.093", "H -0.408 -0.216 2.074", "H 1.078 -0.875 1.587", "H 0.057 -1.734 2.673", "H -0.377 -1.534 1.048", "H -0.185 1.819 1.132", "H -1.244 2.293 2.187", "H -2.197 0.917 0.460", "H -3.500 0.099 0.220", "H 1.889 2.600 0.162", "H 1.837 1.050 0.482"], "saddle 1": ["O -1.231 0.703 0.835", "Si -1.364 0.801 -0.802", "O -0.743 2.342 -0.975", "O -2.865 0.961 -1.462", "O -0.282 -0.087 -1.693", "F -2.205 -1.333 -0.484", "N 1.368 -1.218 1.680", "O 2.296 0.170 -0.575", "O 1.774 2.836 0.062", "O -0.649 -2.925 0.784", "H -1.552 -0.146 1.175", "H -0.768 2.728 -1.863", "H -3.345 0.117 -1.437", "H -0.532 -1.026 -1.716", "H 1.769 -0.693 0.862", "H 0.948 -0.551 2.336", "H 0.627 -1.887 1.343", "H 2.110 -1.735 2.161", "H 2.243 1.118 -0.311", "H 1.471 0.034 -1.091", "H 0.847 2.734 -0.258", "H 1.693 2.996 1.015", "H -1.277 -2.342 0.260", "H -0.335 -3.595 0.158"], "intermediate 1": ["O 0.179 -0.627 -1.848", "Si -1.447 -0.485 -1.403", "O -2.641 -1.471 -2.061", "O -1.906 0.735 -0.323", "O -1.160 -1.618 -0.111", "F -1.670 0.649 -2.736", "N 2.254 -0.196 -0.006", "O 1.708 2.484 0.782", "O 0.541 -1.350 1.934", "O -0.449 1.286 1.946", "H 1.556 -0.377 -0.764", "H -3.057 -1.089 -2.847", "H -2.147 1.562 -0.767", "H -0.104 -1.520 1.190", "H 1.951 -0.741 0.822", "H 3.193 -0.476 -0.302", "H 0.392 -0.087 -2.623", "H 2.231 0.818 0.242", "H -1.980 -1.936 0.292", "H 2.268 2.889 1.462", "H 0.459 -2.097 2.543", "H -0.083 0.401 2.159", "H 0.917 2.134 1.271", "H -1.008 1.111 1.150"], "saddle 2": ["O 1.971 1.442 0.349", "Si 0.657 1.812 -0.577", "O 0.600 1.178 -2.090", "O -0.735 2.111 0.202", "O 0.208 -0.503 -0.055", "F 1.038 3.349 -1.008", "N 2.426 -1.900 -0.712", "O -0.621 -0.669 2.594", "O -2.202 -1.336 -1.006", "O -2.665 0.379 1.062", "H 2.614 2.161 0.448", "H 0.332 0.250 -2.158", "H -1.377 1.423 0.500", "H -1.267 -1.092 -0.782", "H 2.854 -1.490 -1.545", "H 3.135 -1.871 0.025", "H -0.220 0.012 3.154", "H 1.038 -1.049 -0.272", "H 0.049 -0.608 0.911", "H -1.451 -0.265 2.255", "H -3.550 0.748 1.198", "H -2.367 -0.942 -1.876", "H -2.730 -0.253 0.304", "H 2.261 -2.887 -0.922"], "the products' complex": ["O -0.246 1.029 -1.472", "Si -1.678 0.403 -1.276", "O -1.828 -1.212 -1.496", "O -2.292 0.827 0.209", "O -0.471 -2.792 0.217", "F -2.743 0.987 -2.362", "N 1.916 -0.448 -0.998", "O 0.885 2.769 0.162", "O 1.104 -1.075 1.662", "O -0.273 1.196 2.120", "H 1.053 0.142 -1.256", "H -1.315 -1.806 -0.885", "H -3.134 0.429 0.479", "H 0.138 -3.387 -0.247", "H 1.961 -1.287 -1.584", "H 2.774 0.096 -1.131", "H 0.417 2.174 -0.498", "H 1.825 -0.726 -0.001", "H 0.107 -2.225 0.784", "H 0.464 3.636 0.070", "H 1.587 -1.355 2.453", "H 0.611 -0.244 1.910", "H 0.216 1.843 1.556", "H -1.078 1.024 1.584"], "saddle 3": ["O -0.379 0.724 -1.164", "Si 0.386 -0.854 -1.479", "O 1.397 -0.114 -2.592", "O 0.895 -0.964 0.130", "O -1.132 -1.438 -1.879", "F 1.105 -2.405 -1.816", "N -1.567 -0.858 2.046", "O -2.239 0.891 0.366", "O 1.236 2.759 -0.341", "O 1.401 1.110 1.827", "H 0.234 1.473 -0.957", "H 2.038 -0.721 -2.988", "H 1.412 -1.761 0.317", "H -1.131 -2.378 -2.105", "H -1.403 -0.491 2.986", "H -0.674 -1.197 1.675", "H -2.001 0.094 1.158", "H -2.203 -1.655 2.130", "H -1.332 0.808 -0.423", "H -3.059 0.628 -0.081", "H 2.085 2.800 -0.806", "H 1.424 2.273 0.500", "H 1.240 0.317 1.257", "H 2.265 0.957 2.238"], "intermediate 2": ["O 0.808 -0.126 -0.230", "Si 0.010 1.476 -0.671", "O 1.553 1.991 -1.062", "O -0.526 1.603 0.926", "O -0.989 0.742 -1.771", "F -0.660 3.008 -1.061", "N 2.799 -0.012 1.395", "O -0.796 -2.127 0.458", "O -2.364 -0.286 1.775", "O -1.274 -2.018 -2.284", "H 0.221 -0.882 0.072", "H 2.800 0.862 1.928", "H -0.973 2.445 1.102", "H 1.584 2.916 -1.343", "H 2.781 -0.776 2.076", "H 1.641 -0.076 0.450", "H 3.698 -0.066 0.909", "H -0.941 -0.226 -1.906", "H -1.140 -2.231 -0.454", "H -1.470 -1.593 0.944", "H -1.713 0.420 1.548", "H -2.331 -0.361 2.741", "H -2.113 -2.183 -2.742", "H -0.607 -2.498 -2.801"], "saddle 4": ["O -0.114 1.510 -2.555", "Si -0.420 1.699 -0.949", "O 0.805 1.659 0.125", "O -1.960 1.406 -0.405", "O -0.340 -0.573 -0.961", "F -0.565 3.337 -0.996", "N 2.050 -1.468 -1.817", "O -0.761 -1.386 1.674", "O 1.817 -0.495 1.459", "O -2.083 0.900 2.374", "H -0.048 0.603 -2.885", "H 1.149 0.822 0.524", "H -2.297 0.515 -0.582", "H 2.163 -0.165 2.302", "H 2.746 -0.721 -1.748", "H 2.408 -2.252 -1.268", "H -1.149 -2.209 2.006", "H 0.562 -0.941 -1.264", "H -0.512 -0.962 -0.074", "H -1.313 -0.646 2.032", "H -3.003 0.840 2.673", "H 0.959 -0.924 1.684", "H -2.136 1.223 1.448", "H 2.042 -1.773 -2.794"]}, "notes_on_the_results": {"doubts": ["For intermediate 3: a further imaginary mode of 131i cm⁻¹ remained, though it was pushed along that mode and relaxed again."]}, "run_times": ["search by a learned potential (OrbMol-v2) plus a model of solvation (24 atoms): 729 s on 32 vCPUs (AMD EPYC).", "convergence of saddles, with the descents to their ends, by B3LYP-D4 in C-PCM water, in PySCF, 7 runs (24 atoms): 368 to 1,128 s each on 8 vCPUs (AMD EPYC).", "relaxation of the lowest candidates by B3LYP-D4 in C-PCM water, in PySCF, 6 runs (24 atoms): 156 to 367 s each on 8 vCPUs (AMD EPYC, Intel Xeon).", "vibrations by B3LYP-D4 in C-PCM water, in PySCF, 10 runs (24 atoms): 401 to 895 s each on 16 vCPUs (AMD EPYC, Intel Xeon).", "def2-TZVPD single points in PySCF, in four functionals in SMD water, and in ωB97M-V also in C-PCM and a vacuum, 16 runs (2 to 24 atoms): 11 to 771 s each on 4 vCPUs (AMD EPYC, Intel Xeon).", "search by a learned potential (OrbMol-v2) plus a model of solvation, 4 runs (2 to 9 atoms): 10 to 208 s each on 4 vCPUs (AMD EPYC).", "relaxation of the lowest candidates by B3LYP-D4 in C-PCM water, in PySCF, 9 runs (2 to 15 atoms): 12 to 224 s each on 4 vCPUs (AMD EPYC, Intel Xeon).", "vibrations by B3LYP-D4 in C-PCM water, in PySCF, 5 runs (2 to 15 atoms): 7 to 250 s each on 4 vCPUs (AMD EPYC).", "search by a learned potential (OrbMol-v2) plus a model of solvation, 2 runs (15 atoms): 243 to 397 s each on 16 vCPUs (AMD EPYC)."]}